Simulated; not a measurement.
{"formula": "RbCr(SeO4)2", "space_group": "P-3", "property": "magnetic ground state among collinear orders", "method": {"name": "r²SCAN", "program": "dft", "known_error": "On insulators without a U in our tests, it told rightly whether a magnet has a net moment or is an antiferromagnet in 124 of 135, missed measured ordered moments by 0.4 μB on average, and gave an order to 9 of 22 that really have none. Its competing phases and elements may have used any of our builds. Put on one zero, their energies agreed within 0.13 meV per atom in nine of ten, but about one magnetic run in fifty ended in another state."}, "notes": ["The moments are spins alone, and a site's is that within a sphere whose radius is about 0.4 of its atom's shortest bond.", "The nearest spins form triangles, whose three spins can't all be opposed. So a non-collinear order, which this search leaves out, may be lower."], "caution": "Some of these results are doubtful; see the notes after them.", "structure": {"cell": {"a": 4.957, "c": 8.599}, "sites": [["Rb", "1a", 0, 0, 0], ["Cr", "1b", 0, 0, 0.5], ["Se", "2d", "1/3", "2/3", 0.3017], ["O", "2d", "1/3", "2/3", 0.1136], ["O", "6g", 0.0336, 0.3341, 0.3627]], "relaxed_in": "r²SCAN", "starting_structure": "a calculated one, made by putting other elements into a structure from the Materials Project or the Crystallography Open Database and relaxing it with the learned potential PET-OMat"}, "values": {"magnetic_order": "antiferromagnetic", "kind_of_order_is_decided_in_this_method": true, "net_moment_μB_per_formula_unit": 0.0, "site_moments_μB": {"Cr": [2.41, -2.41]}, "list_of_orders": [{"order": "the ground state's order (spins opposed in 2/3 of the Cr–Cr pairs at 4.96 Å and all at 8.60 Å)", "energy_meV_per_magnetic_atom": -0.6}, {"order": "spins opposed in 2/3 of the Cr–Cr pairs at 4.96 Å and none at 8.60 Å", "energy_meV_per_magnetic_atom": -0.6}, {"order": "spins opposed in none of the Cr–Cr pairs at 4.96 Å and all at 8.60 Å", "energy_meV_per_magnetic_atom": 0.0}, {"order": "parallel spins", "energy_meV_per_magnetic_atom": 0}]}, "ground_state": {"method": "r²SCAN", "program": "dft", "energy_above_hull_meV_per_atom": 0}, "notes_on_the_results": {"notes": ["By their coarse meshes of k-points, the list's energies can be several meV off.", "The lowest orders that were compared lie within 1 meV per magnetic atom of each other, so in this method the crystal would order only below about 10 K, if at all, unless other pairs of spins couple more strongly.", "Spins are opposed in 2/3 of the Cr–Cr pairs at 4.96 Å. The spins form alternating (011) layers, 3.8 Å apart.", "This is the lowest state found from five collinear starts. The list's distances and energies, per Cr, are from rougher runs with fewer k-points, on the structure relaxed from parallel spins. With the full k-points, and relaxed only where that promised a gain, this state lies 0.6 meV per Cr below parallel spins. Relaxing this order promised next to no gain, so its structure is the one to which the parallel start relaxed. The list leaves out the state without moments, which lies at +2686.", "Without a U, the gap in r²SCAN of a compound with moments on an open d shell can be several times too narrow."]}}